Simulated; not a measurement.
{"formula": "Mo2SeS3", "space_group": "P-6m2", "property": "pair of antisites", "of": {"defect": "S and Se on each other's sites", "charge": 0}, "method": {"name": "r²SCAN+rVV10 supercell, relaxed in a fixed cell", "program": "dft", "known_error": "It wasn't checked against measurement; in seven tests a larger cell changed it by up to 0.34 eV, and may change it by more where the two atoms aren't neighbours or leave their sites."}, "notes": ["Two nearby atoms of unlike elements, from among S and Se, were exchanged in a supercell of 108 atoms that repeats every 9.6 Å, and all atoms were relaxed in the fixed cell.", "Only the neutral defect was calculated, though in a crystal with a gap a charged one may cost less.", "An element's sites are numbered in the order in which the structure lists them."], "caution": "The crystal's structure or ground state is in some doubt; see the notes after the results.", "values": {"energy_to_exchange_two_nearby_atoms_eV": -0.13}, "structure": {"cell": {"a": 3.204, "c": 25.206}, "sites": [["Mo", "1a", 0, 0, 0], ["Mo", "1b", 0, 0, 0.5], ["Mo", "2h", "1/3", "2/3", 0.2456], ["Se", "2h", "1/3", "2/3", 0.4328], ["S", "2g", 0, 0, 0.1843], ["S", "2g", 0, 0, 0.307], ["S", "2h", "1/3", "2/3", 0.0613]], "relaxed_in": "r²SCAN+rVV10", "starting_structure": "a calculated one from the Alexandria database"}, "ground_state": {"method": "r²SCAN+rVV10", "program": "dft", "energy_above_hull_meV_per_atom": 9, "magnetic_order": "none"}, "notes_on_the_results": {"notes": ["The cheapest pair is S2–Se (3.67 Å), whose exchange takes −0.13 eV. Since that is below zero, the crystal is lower with some atoms exchanged than in this order.", "The mean distance to the atoms that were nearest to each site goes from 2.41 to 2.53 Å with Se on S2's site (3 Mo) and from 2.51 to 2.39 Å with S on Se's site (3 Mo).", "The crystal's gap in r²SCAN+rVV10 is 0.87 eV, and the swap leaves no level deep in it, and no free electrons or holes.", "A learned potential (PET-OMat) gave DFT its first guesses, and found no other low minimum by pushing the atoms around this pair, leaving aside any in which it goes back. Also relaxed: S1–Se (7.28 Å), 0.01 eV higher; S1–Se (6.53 Å), 0.01 eV higher. The relaxation kept any symmetry that the pair has, which may be all that stops its atoms from going back.", "The remaining notes are on the crystal's structure and ground state.", "The crystal's relaxation began in space group P3m1 with 12 atoms in the primitive cell, and ended within 0.03 Å of the higher symmetry of space group P-6m2.", "At its size, the gap in r²SCAN+rVV10 is typically 20 to 40% too narrow, by our tests, and can be under half the real one."]}, "run_times": {"this_property": ["The learned potential PET-OMat, relaxations of a supercell with an antisite pair (108 atoms, 3 defect positions): 41 s on 16 vCPUs (AMD EPYC).", "r²SCAN+rVV10 relaxation in a fixed cell, 4 runs (108 atoms, 9 k-points): from 2.1 min (4 steps) to 3.1 min (7 steps) on 16 vCPUs (AMD EPYC), summing to 9.9 min.", "r²SCAN+rVV10 single point, 9 runs (108 atoms): from 2.2 min (9 k-points, spin-polarised) to 3.5 min (32 k-points) on 16 vCPUs (AMD EPYC), summing to 24 min.", "r²SCAN+rVV10 single point, 2 runs (12 atoms): 11 s (81 k-points) and 20 s (288 k-points) on 4 vCPUs (AMD EPYC).", "Together these used 9.3 vCPU-hours.", "Its runs, timed or not, include those on the perfect crystal."]}}